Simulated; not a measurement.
{"formula": "Cu3TaTe3S", "space_group": "R3m", "property": "relaxed structure and formation energy", "method": {"name": "r²SCAN+rVV10", "program": "dft", "known_error": "On compounds with a large volume per atom in our tests, it missed measured formation enthalpies by 0.06 eV per atom and volumes by 1.7% on average. Its competing phases and elements may have used any of our builds. Put on one zero, their energies agreed within 0.13 meV per atom in nine of ten, but about one magnetic run in fifty ended in another state."}, "notes": ["A learned potential took the relaxation's first steps, and DFT finished it. No distortion of lower symmetry was looked for, except any that an order of spins or orbitals brings, so the crystal may be unstable against one.", "The values with spin–orbit coupling rest on a further run, with no atom moved. All the others leave it out.", "The hull is built from a list of measured and predicted phases of these elements, in the same method. Most of those were relaxed by a learned potential and then loosely by DFT, which in a few left the potential's cell as it was.", "In our tests the cohesive energies of 22 transition metals missed by 0.4 eV per atom on average, and a compound carries its elements' errors in proportion.", "The formation energy is relative to fcc Cu, bcc Ta, trigonal Te and orthorhombic S₈.", "Our list of phases has no other structure of this formula, so none was compared.", "r²SCAN+rVV10 puts Cu's and Ag's filled d levels too high, so such a compound's gap is typically 0.6 to 1.1 eV too narrow, and can close."], "values": {"formation_energy_eV_per_atom": -0.393, "energy_above_hull_meV_per_atom": 18, "cohesive_energy_eV_per_atom": 4.31, "band_gap_eV": 1.2, "gap_is_direct": false, "least_direct_gap_eV": 1.8, "density_g_per_cm3": 6.7, "volume_Å3_per_atom": 24.37, "magnetic_order": "none", "formation_energy_with_spin_orbit_eV_per_atom": -0.388, "band_gap_with_spin_orbit_eV": 1.15, "least_direct_gap_with_spin_orbit_eV": 1.76, "dimensions_of_bonding": 3, "is_polar": true, "nearest_neighbours_Å": {"Ta–S": 2.31, "Cu–S": 2.33, "Cu–Te": 2.59}, "neighbours": {"Cu": "1 S at 2.33 Å, 3 Te (2 at 2.59 and 1 at 2.62 Å) and 2 Ta at 2.86 and 2.94 Å [CuSTe₃ tetrahedron, angles 106 to 113°]", "Ta": "1 S at 2.31 Å, 3 Te at 2.64 Å and 6 Cu (3 at 2.86 and 3 at 2.94 Å) [TaSTe₃ tetrahedron]", "Te": "3 Cu (2 at 2.59 and 1 at 2.62 Å) and 1 Ta at 2.64 Å", "S": "1 Ta at 2.31 Å and 3 Cu at 2.33 Å"}, "shortest_distances_of_other_pairs_Å": {"Cu–Cu": 3.92}, "lowest_mixture_of_other_formulas": [{"formula": "Cu3TaTe4", "space_group": "P-43m", "share_of_atoms": 0.5, "formation_energy_eV_per_atom": -0.295, "structure_is_from": "the Materials Project"}, {"formula": "Cu2Ta3S6", "space_group": "Cmc2_1", "share_of_atoms": 0.229, "formation_energy_eV_per_atom": -1.06, "structure_is_from": "the Materials Project"}, {"formula": "Cu5Te4", "space_group": "Pmm2", "share_of_atoms": 0.188, "formation_energy_eV_per_atom": -0.076, "structure_is_from": "our own calculations"}, {"formula": "CuTe", "space_group": "Pmmn", "share_of_atoms": 0.083, "formation_energy_eV_per_atom": -0.069, "structure_is_from": "the Materials Project"}], "energy_above_that_mixture_meV_per_atom": 18}, "structure": {"cell": {"a": 8.12, "c": 10.245}, "sites": [["Cu", "9b", 0.161, 0.839, 0], ["Ta", "3a", 0, 0, 0.1705], ["Te", "9b", 0.1776, 0.8224, 0.2544], ["S", "3a", 0, 0, 0.9452]], "relaxed_in": "r²SCAN+rVV10", "before_relaxation": {"source": "a calculated one, made by putting other elements into a structure from the Materials Project or the Crystallography Open Database and relaxing it with the learned potential PET-OMat", "space_group": "R3m", "cell": {"a": 8.208, "c": 10.418}, "sites": [["Cu", "9b", 0.161, 0.839, 0], ["Ta", "3a", 0, 0, 0.1706], ["Te", "9b", 0.1772, 0.8228, 0.2525], ["S", "3a", 0, 0, 0.9476]]}}, "notes_on_the_results": {"notes": ["Through its 3 Te and 1 S, Cu shares edges with 2 Ta, and corners with 8 Cu (Cu–S/Te–Cu 105 to 114°). Through its 3 Te and 1 S, Ta shares edges with 6 Cu.", "The relaxed crystal is itself among the listed phases, one built by analogy with a form of Cu₃TaSe₃S.", "No moments survive from a start with parallel spins.", "The band gap is indirect, from the zone-boundary point k = (0, 0, 1.5) to the zone-boundary point k = (0.5, 0, 0.5). The least direct gap lies at the zone-boundary point k = (0.5, 0, 0.5). Here k is in the reciprocal axes of the conventional cell."]}, "run_times": {"relaxation_and_ground_state": ["r²SCAN+rVV10 single point, 3 runs (8 atoms): from 8 s (256 k-points) to 17 s (54 k-points, spin-polarised) on 4 vCPUs, summing to 34 s.", "r²SCAN+rVV10 relaxation (8 atoms, 54 k-points, 6 steps): 34 s on 4 vCPUs (Intel Xeon Platinum 8259CL).", "r²SCAN+rVV10 single point with band energies, 2 runs (8 atoms, 54 k-points): 14 s (bands at 24 k-points) and 19 s (bands at 50 k-points) on 4 vCPUs (AMD EPYC).", "r²SCAN+rVV10+SOC single point with band energies (8 atoms, 32 k-points, bands at 9 k-points): 21 s on 4 vCPUs (AMD EPYC).", "Together these used 8.1 vCPU-minutes."]}}